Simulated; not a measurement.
{"formula": "Ra2CuO2Br", "space_group": "R-3m", "property": "electric field gradients and quadrupole couplings", "method": {"name": "r²SCAN+rVV10", "program": "dft", "known_error": "In our tests on 74 crystals, 83 quadrupole couplings of various elements lay typically 10% from the measured ones, and within 25% four times in five, though small ones can be far off."}, "notes": ["The gradients are for atoms at rest. Vzz is the tensor's principal value of largest size. A coupling is the size of eQVzz/h, for the isotope's tabulated quadrupole moment Q (Stone, IAEA, INDC(NDS)-0833, 2021).", "We haven't compared a gradient at Ra with measurement, so the known error doesn't cover it.", "The values leave out spin–orbit coupling.", "The remaining notes are on the crystal's structure and ground state.", "Nearly all the compounds of Ra from which the hull is built are copies of like elements' compounds, so a missing competing phase is likelier than usual.", "r²SCAN+rVV10 puts Cu's and Ag's filled d levels too high, so such a compound's gap is typically 0.8 to 1.5 eV too narrow, and can close."], "structure": {"cell": {"a": 4.425, "c": 29.529}, "sites": [["Ra", "6c", 0, 0, 0.2491], ["Cu", "3a", 0, 0, 0], ["O", "6c", 0, 0, 0.0604], ["Br", "3b", 0, 0, 0.5]], "relaxed_in": "r²SCAN+rVV10", "starting_structure": "a guess, made by putting other elements into another crystal's structure, with its cell estimated from like compounds, by learned potentials and a fit to DFT's volumes"}, "values": {"sites": {"Ra": {"Vzz_1e21_V_per_m2": 30.6, "asymmetry": 0.0}, "Cu": {"Vzz_1e21_V_per_m2": -10.5, "asymmetry": 0.0, "Vzz_axis": "along c (towards a neighbouring O)", "isotope": "63Cu", "quadrupole_coupling_size_MHz": 56.0, "highest_NQR_line_MHz": 28.0}, "O": {"Vzz_1e21_V_per_m2": 5.88, "asymmetry": 0.0, "isotope": "17O", "quadrupole_coupling_size_MHz": 3.64, "highest_NQR_line_MHz": 1.09}, "Br": {"Vzz_1e21_V_per_m2": 1.53, "asymmetry": 0.0, "isotope": "79Br", "quadrupole_coupling_size_MHz": 11.4, "highest_NQR_line_MHz": 5.7}}}, "ground_state": {"method": "r²SCAN+rVV10", "program": "dft", "energy_above_hull_meV_per_atom": 0, "magnetic_order": "none"}, "notes_on_the_results": {"notes": ["By Löwdin's projections, Cu's d orbitals hold 9.57 electrons, and dxy + dx²−y² − (dxz + dyz)/2 − dz² is +0.36, with z along the axis of Vzz. These counts move charge from anions to cations, so they compare only between sites with like neighbours, and to about 0.03 electron. A positive imbalance makes Vzz more positive, but uneven p orbitals, which aren't counted, often outweigh it."]}, "run_times": {"this_property": ["r²SCAN+rVV10 single point with electric field gradients (6 atoms, 338 k-points): 16 s on 4 vCPUs (AMD EPYC).", "r²SCAN+rVV10 single point (6 atoms, 338 k-points): 22 s on 4 vCPUs (AMD EPYC).", "Together these used 2.5 vCPU-minutes."]}}